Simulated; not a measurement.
{"formula": "Sc4TaN5", "space_group": "Immm", "property": "Bader charges", "method": {"name": "r²SCAN, with Bader's analysis of the density", "program": "our DFT code", "known_error": "In our tests on over 100 crystals, our DFT code's and VASP's mean charges of an element differed by 0.01 e in the median, and by about 0.3 e at most, in perchlorates, where our DFT code's match a calculation with all the electrons."}, "notes": ["A Bader charge is not an oxidation state: in a salt it's usually smaller, and in an alloy it also counts how the atoms share the space.", "Our own script averages the atoms' charges, and gives any maximum of the density on a bond between two like atoms of a non-metal or metalloid to those atoms.", "Electrons between the atoms, as in an electride, count as an atom's unless the density has a maximum there.", "The values leave out spin–orbit coupling."], "values": {"mean_charges_e": {"Sc": 1.83, "Ta": 2.16, "N": -1.89}, "mean_basin_volumes_Å3": {"Sc": 8.6, "Ta": 11.2, "N": 13.0}}, "structure": {"cell": {"a": 3.147, "b": 4.444, "c": 15.821}, "sites": [["Sc", "4i", 0, 0, 0.1995], ["Sc", "4i", 0, 0, 0.3991], ["Ta", "2a", 0, 0, 0], ["N", "2d", 0.5, 0, 0.5], ["N", "4j", 0.5, 0, 0.0966], ["N", "4j", 0.5, 0, 0.3001]], "relaxed_in": "r²SCAN", "starting_structure": "a calculated one from the Alexandria database"}, "ground_state": {"method": "r²SCAN", "program": "our DFT code", "energy_above_hull_meV_per_atom": 37, "magnetic_order": "none"}, "run_times": {"this_property": ["Our DFT code, r²SCAN single point with Bader charges (10 atoms, 972 k-points): 28 s on 4 vCPUs (AMD EPYC)."]}}